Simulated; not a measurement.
{"material": "amorphous Si₂Ta₂O₉ on Ge", "family": "amorphous insulators on silicon, germanium and other cubic channels", "design": {"channel": "Ge", "host": "Si", "guest": "Ta", "share": 0.5, "nitrogen": 0}, "what": "one periodic stack of amorphous Si₂Ta₂O₉ and Ge(001), with two interfaces", "formula": "Ta20Ge88O106Si20", "method": "A stack is periodic, with two abrupt interfaces on Ge(001), and has no native oxide, interlayer, hydrogen or fixed charge. The insulator has just enough extra anions to take the electrons of the faces' cut bonds. The insulator was melted and quenched between the faces by the learned potential PET-MAD, with every mass set to 25 u, under restraints that keep the channel whole, its back bonds free of anions, the anions apart and the film unpolarised. Then r²SCAN relaxed it for up to about eight steps at one k-point, with the channel's inner planes held, and lined up the two sides by the potentials at their atoms. The insulator's edges are medians over 6 cells of the glass alone, which PET-MAD quenched and r²SCAN relaxed. They are from PBE0 with 1/ε∞ of exact exchange, in one snapshot of PET-MAD's zero-point and 300 K vibrations. The channel's edges are HSE06's at r²SCAN's lattice, with the valence edge raised as spin–orbit coupling raises r²SCAN's. The code is our DFT code, but for the channel's lattice and spin–orbit shift and the glass's ε∞, which are VASP's.", "check_against_measurements": {"summary": "This method failed its check, against internal photoemission from one group on 12 channels and photoemission from seven groups on silicon. Between channels, a change in the insulator's conduction edge over the channel's valence edge was 0.68 eV off (root mean square), where 0.5 was allowed and predicting no change gives 0.70. A change of insulator was 0.69 eV off for electrons, against 0.64, and 0.87 for holes, against 0.92. Without silica, both were about twice as far off as predicting no change. Against internal photoemission, the conduction edges of insulators other than silica lay 0.5 eV too low on silicon, on average, and 0.5 eV too high on germanium. Barriers for holes were 0.7 eV too high on average, and Al₂O₃'s and HfO₂'s on silicon 0.9 to 2.3 eV too high. Nine of the alloy channels weren't compared, SiGe among them. The channel's gap, which the barrier for electrons subtracts, is unchecked, as are the density, the permittivity and the bonds.", "properties": {}}, "caveats": ["The potential feels no long-range field, and it sets where the ions near the interface end up, and so the interface's dipole. Melting eight pairs again in r²SCAN moved their mean barriers by up to 0.7 eV, and the standard errors leave that out.", "A stack has a gap if r²SCAN gives it over 0.3 eV at its one k-point. The others are averaged in, and the mean is unsound if they are the majority.", "By our own rule, a cell is partly crystallised if its cations' strongest Bragg peak is over half a perfect crystal's. Glassy ones have 0.15 to 0.4 of it, and some lie between.", "The hybrid's gaps of these glasses can miss those of real films by about 2 eV either way. Silica's is 9.9 eV against a measured 8.9 (Afanas'ev and Stesmans, 2000)."], "this_stack": {"electron_barrier_ev": 1.431, "hole_barrier_ev": 4.708, "r2scan_gap_at_one_k_point_ev": 0.763}, "mean_of_all_stacks": {"electron_barrier_ev": 1.93, "hole_barrier_ev": 4.209, "percent_with_a_gap": 100.0}, "partly_crystallised": false, "strongest_bragg_peak_of_the_cations": 0.287, "mean_atom_of_the_channel_faces": {"bonds_to_insulator_anions": 2.25, "bonds_to_insulator_cations": 0.0, "bonds_along_the_face": 0.0, "share_with_under_four_bonds": 0.062}, "largest_force_left_ev_angstrom": 0.135, "quench_ps": 13.8, "structure_from_learned_potential": {"lattice_angstrom": [[11.361, 0.0, 0.0], [0.0, 11.361, 0.0], [0.0, 0.0, 34.831]], "sites_fractional": [["Ge", 0.9664, 0.9718, 0.403], ["Ge", 0.2637, 0.2505, 0.3996], ["Ge", 0.0354, 0.4836, 0.4068], ["Ge", 0.2467, 0.8155, 0.4302], ["Ge", 0.5388, 0.0186, 0.404], ["Ge", 0.7329, 0.2505, 0.4084], ["Ge", 0.4225, 0.4926, 0.4126], ["Ge", 0.7619, 0.7653, 0.402], ["Ge", 0.1333, 0.3665, 0.3593], ["Ge", 0.3836, 0.1142, 0.3653], ["Ge", 0.1279, 0.8651, 0.3698], ["Ge", 0.3388, 0.6427, 0.3679], ["Ge", 0.6089, 0.3965, 0.374], ["Ge", 0.8696, 0.1312, 0.3673], ["Ge", 0.6271, 0.8718, 0.3607], ["Ge", 0.886, 0.6138, 0.3716], ["Ge", 0.9967, 0.2455, 0.3251], ["Ge", 0.2491, 0.9943, 0.3274], ["Ge", 0.0006, 0.7425, 0.3281], ["Ge", 0.2534, 0.5018, 0.3235], ["Ge", 0.5045, 0.2552, 0.3281], ["Ge", 0.7521, 0.0042, 0.3246], ["Ge", 0.4915, 0.7413, 0.3268], ["Ge", 0.749, 0.4992, 0.3296], ["Ge", 0.125, 0.125, 0.2854], ["Ge", 0.375, 0.375, 0.2854], ["Ge", 0.125, 0.625, 0.2854], ["Ge", 0.375, 0.875, 0.2854], ["Ge", 0.625, 0.125, 0.2854], ["Ge", 0.875, 0.375, 0.2854], ["Ge", 0.625, 0.625, 0.2854], ["Ge", 0.875, 0.875, 0.2854], ["Ge", 0.0, 0.0, 0.2446], ["Ge", 0.25, 0.25, 0.2446], ["Ge", 0.0, 0.5, 0.2446], ["Ge", 0.25, 0.75, 0.2446], ["Ge", 0.5, 0.0, 0.2446], ["Ge", 0.75, 0.25, 0.2446], ["Ge", 0.5, 0.5, 0.2446], ["Ge", 0.75, 0.75, 0.2446], ["Ge", 0.125, 0.375, 0.2039], ["Ge", 0.375, 0.125, 0.2039], ["Ge", 0.125, 0.875, 0.2039], ["Ge", 0.375, 0.625, 0.2039], ["Ge", 0.625, 0.375, 0.2039], ["Ge", 0.875, 0.125, 0.2039], ["Ge", 0.625, 0.875, 0.2039], ["Ge", 0.875, 0.625, 0.2039], ["Ge", 0.0, 0.25, 0.1631], ["Ge", 0.25, 0.0, 0.1631], ["Ge", 0.0, 0.75, 0.1631], ["Ge", 0.25, 0.5, 0.1631], ["Ge", 0.5, 0.25, 0.1631], ["Ge", 0.75, 0.0, 0.1631], ["Ge", 0.5, 0.75, 0.1631], ["Ge", 0.75, 0.5, 0.1631], ["Ge", 0.125, 0.125, 0.1223], ["Ge", 0.375, 0.375, 0.1223], ["Ge", 0.125, 0.625, 0.1223], ["Ge", 0.375, 0.875, 0.1223], ["Ge", 0.625, 0.125, 0.1223], ["Ge", 0.875, 0.375, 0.1223], ["Ge", 0.625, 0.625, 0.1223], ["Ge", 0.875, 0.875, 0.1223], ["Ge", 0.0034, 0.0004, 0.0804], ["Ge", 0.242, 0.2559, 0.0821], ["Ge", 0.9964, 0.5071, 0.0798], ["Ge", 0.2469, 0.7495, 0.08], ["Ge", 0.4981, 0.0037, 0.0833], ["Ge", 0.7501, 0.2516, 0.0791], ["Ge", 0.5014, 0.5008, 0.0793], ["Ge", 0.7556, 0.743, 0.0803], ["Ge", 0.1357, 0.3957, 0.0411], ["Ge", 0.3757, 0.1336, 0.0446], ["Ge", 0.1257, 0.8738, 0.0374], ["Ge", 0.3692, 0.6239, 0.0387], ["Ge", 0.6324, 0.3858, 0.036], ["Ge", 0.8825, 0.127, 0.0397], ["Ge", 0.6248, 0.876, 0.0463], ["Ge", 0.8768, 0.6277, 0.0325], ["Ge", 0.0047, 0.2725, 0.0008], ["Ge", 0.2746, 0.9917, 0.0031], ["Ge", 0.9883, 0.7893, 0.9875], ["Ge", 0.2828, 0.4971, 0.9867], ["Ge", 0.4713, 0.2778, 0.0032], ["Ge", 0.7674, 0.9719, 0.0025], ["Ge", 0.4869, 0.7683, 0.0029], ["Ge", 0.7813, 0.4722, 0.9847], ["O", 0.4414, 0.7027, 0.5778], ["Ta", 0.6717, 0.4319, 0.6215], ["Si", 0.639, 0.0579, 0.741], ["O", 0.9191, 0.6165, 0.8052], ["Si", 0.2384, 0.5755, 0.4704], ["O", 0.7326, 0.7006, 0.6779], ["O", 0.7864, 0.2941, 0.8591], ["O", 0.1877, 0.2586, 0.7475], ["O", 0.7346, 0.2868, 0.7833], ["O", 0.8985, 0.6969, 0.5574], ["O", 0.5179, 0.7238, 0.9542], ["O", 0.1881, 0.18, 0.4371], ["O", 0.915, 0.6921, 0.8848], ["O", 0.4276, 0.1795, 0.8864], ["Ta", 0.4139, 0.6503, 0.9071], ["O", 0.4802, 0.8137, 0.892], ["O", 0.508, 0.0008, 0.9263], ["O", 0.7189, 0.8281, 0.5828], ["Ta", 0.8449, 0.5361, 0.5447], ["O", 0.2515, 0.957, 0.4526], ["O", 0.8586, 0.8721, 0.4215], ["O", 0.0862, 0.2444, 0.9575], ["Ta", 0.4293, 0.5656, 0.6096], ["O", 0.1707, 0.4805, 0.8829], ["O", 0.2085, 0.526, 0.5131], ["O", 0.0048, 0.4938, 0.5606], ["O", 0.7163, 0.0803, 0.9696], ["O", 0.3452, 0.4273, 0.7121], ["Si", 0.19, 0.5941, 0.8564], ["O", 0.0925, 0.0981, 0.6267], ["Si", 0.0045, 0.0374, 0.5958], ["O", 0.0663, 0.389, 0.6846], ["O", 0.6089, 0.4294, 0.8261], ["O", 0.9043, 0.9205, 0.9836], ["O", 0.615, 0.9279, 0.7193], ["O", 0.7497, 0.5126, 0.7716], ["O", 0.7662, 0.5063, 0.8822], ["Ta", 0.0973, 0.2588, 0.6481], ["Ta", 0.6282, 0.8456, 0.9229], ["Ta", 0.6835, 0.7779, 0.7227], ["O", 0.2933, 0.9852, 0.877], ["Si", 0.9705, 0.4511, 0.7114], ["O", 0.6899, 0.6422, 0.8312], ["Ta", 0.6085, 0.7196, 0.5643], ["O", 0.2442, 0.2421, 0.676], ["O", 0.5393, 0.7941, 0.5171], ["Ta", 0.8006, 0.2311, 0.6839], ["O", 0.7566, 0.4265, 0.5722], ["O", 0.9675, 0.2527, 0.4974], ["O", 0.9181, 0.7346, 0.6374], ["O", 0.5092, 0.418, 0.6037], ["O", 0.6526, 0.1721, 0.9057], ["Si", 0.0058, 0.0029, 0.8354], ["Ta", 0.16, 0.4439, 0.5593], ["Ta", 0.5336, 0.807, 0.4643], ["O", 0.0412, 0.7917, 0.9383], ["O", 0.5397, 0.5591, 0.8855], ["O", 0.2085, 0.7165, 0.4675], ["O", 0.7411, 0.96, 0.9032], ["O", 0.5475, 0.964, 0.4539], ["O", 0.2874, 0.7658, 0.9246], ["Ta", 0.9048, 0.988, 0.743], ["Ta", 0.1343, 0.1122, 0.7666], ["O", 0.9653, 0.3915, 0.9038], ["O", 0.3628, 0.5443, 0.9435], ["O", 0.6345, 0.1331, 0.4147], ["Ta", 0.1192, 0.3651, 0.9199], ["Si", 0.3999, 0.1284, 0.7695], ["O", 0.5298, 0.0726, 0.7708], ["O", 0.2513, 0.0204, 0.9525], ["O", 0.4921, 0.2116, 0.9586], ["O", 0.3291, 0.624, 0.8601], ["Ta", 0.2892, 0.1418, 0.8593], ["O", 0.1589, 0.2958, 0.5352], ["O", 0.6599, 0.1624, 0.7103], ["O", 0.612, 0.607, 0.606], ["O", 0.6956, 0.6189, 0.5329], ["O", 0.151, 0.4752, 0.959], ["O", 0.9662, 0.3855, 0.8171], ["O", 0.1932, 0.2458, 0.8853], ["O", 0.153, 0.5133, 0.4388], ["Ta", 0.8711, 0.2498, 0.8135], ["Ta", 0.8916, 0.8252, 0.5936], ["O", 0.9514, 0.3786, 0.4321], ["O", 0.8675, 0.169, 0.9211], ["O", 0.1385, 0.5549, 0.8143], ["O", 0.81, 0.5243, 0.6357], ["Si", 0.813, 0.6235, 0.907], ["O", 0.4041, 0.7875, 0.4316], ["O", 0.8739, 0.9916, 0.6102], ["O", 0.0742, 0.0205, 0.7282], ["O", 0.7584, 0.0372, 0.7662], ["O", 0.7034, 0.2815, 0.6407], ["O", 0.1282, 0.7161, 0.8691], ["O", 0.1337, 0.3487, 0.6067], ["O", 0.7692, 0.2782, 0.4576], ["O", 0.5505, 0.6674, 0.7254], ["Si", 0.0649, 0.1915, 0.5251], ["O", 0.9783, 0.9444, 0.7936], ["O", 0.8539, 0.3618, 0.7124], ["O", 0.9122, 0.1088, 0.8425], ["O", 0.6042, 0.4656, 0.6747], ["O", 0.8749, 0.0924, 0.7012], ["Ta", 0.4927, 0.5157, 0.7082], ["O", 0.8424, 0.5814, 0.9495], ["Si", 0.0246, 0.781, 0.8923], ["O", 0.3662, 0.349, 0.4205], ["O", 0.9714, 0.1776, 0.7739], ["O", 0.9295, 0.5807, 0.6962], ["Si", 0.8892, 0.3413, 0.4721], ["O", 0.4134, 0.5931, 0.6614], ["O", 0.0111, 0.9098, 0.8705], ["O", 0.7454, 0.7437, 0.7709], ["Si", 0.7807, 0.63, 0.7959], ["O", 0.3426, 0.3543, 0.989], ["Si", 0.5194, 0.1453, 0.9203], ["O", 0.6627, 0.7308, 0.4423], ["O", 0.7053, 0.7156, 0.9041], ["Ta", 0.3486, 0.914, 0.9238], ["O", 0.8482, 0.8567, 0.7191], ["O", 0.8633, 0.4633, 0.4965], ["Si", 0.754, 0.0849, 0.925], ["Si", 0.2941, 0.2938, 0.7163], ["O", 0.553, 0.4234, 0.7511], ["O", 0.3586, 0.1844, 0.8114], ["Ta", 0.8142, 0.3262, 0.9112], ["O", 0.0249, 0.4778, 0.7531], ["O", 0.6897, 0.8536, 0.9713], ["Si", 0.644, 0.5313, 0.8566], ["O", 0.3781, 0.5517, 0.4594], ["O", 0.389, 0.8867, 0.9849], ["O", 0.1356, 0.0758, 0.8255], ["O", 0.2824, 0.5188, 0.5888], ["Si", 0.0136, 0.5101, 0.7978], ["O", 0.0239, 0.0184, 0.4472], ["O", 0.9282, 0.2448, 0.6486], ["Si", 0.8495, 0.6327, 0.6622], ["O", 0.4044, 0.2207, 0.7343], ["O", 0.1434, 0.091, 0.5047], ["O", 0.2891, 0.0406, 0.7623], ["O", 0.7007, 0.3929, 0.9443], ["O", 0.0367, 0.9019, 0.579], ["Si", 0.1547, 0.0601, 0.4599], ["O", 0.997, 0.132, 0.5606], ["O", 0.8907, 0.3582, 0.9763], ["Si", 0.6566, 0.4086, 0.7823]]}, "structure_after_r2scan": {"lattice_angstrom": [[11.361, 0.0, 0.0], [0.0, 11.361, 0.0], [0.0, 0.0, 34.831]], "sites_fractional": [["Ge", 0.9633, 0.9787, 0.4026], ["Ge", 0.2604, 0.2596, 0.4019], ["Ge", 0.0301, 0.4921, 0.4069], ["Ge", 0.2365, 0.8322, 0.4354], ["Ge", 0.5389, 0.0295, 0.4041], ["Ge", 0.7232, 0.2597, 0.4049], ["Ge", 0.4065, 0.5071, 0.4126], ["Ge", 0.7605, 0.7746, 0.4022], ["Ge", 0.1295, 0.3719, 0.3607], ["Ge", 0.3785, 0.1211, 0.367], ["Ge", 0.1264, 0.87, 0.3713], ["Ge", 0.3288, 0.6575, 0.3654], ["Ge", 0.6009, 0.4055, 0.3718], ["Ge", 0.865, 0.136, 0.3669], ["Ge", 0.6253, 0.8796, 0.3611], ["Ge", 0.8788, 0.6177, 0.372], ["Ge", 0.997, 0.2471, 0.3249], ["Ge", 0.2498, 0.9964, 0.3277], ["Ge", 0.0017, 0.7445, 0.3287], ["Ge", 0.2546, 0.502, 0.3236], ["Ge", 0.5033, 0.2561, 0.3277], ["Ge", 0.753, 0.0061, 0.3238], ["Ge", 0.4927, 0.7431, 0.3264], ["Ge", 0.7474, 0.4995, 0.3282], ["Ge", 0.125, 0.125, 0.2854], ["Ge", 0.375, 0.375, 0.2854], ["Ge", 0.125, 0.625, 0.2854], ["Ge", 0.375, 0.875, 0.2854], ["Ge", 0.625, 0.125, 0.2854], ["Ge", 0.875, 0.375, 0.2854], ["Ge", 0.625, 0.625, 0.2854], ["Ge", 0.875, 0.875, 0.2854], ["Ge", 0.0, 0.0, 0.2446], ["Ge", 0.25, 0.25, 0.2446], ["Ge", 0.0, 0.5, 0.2446], ["Ge", 0.25, 0.75, 0.2446], ["Ge", 0.5, 0.0, 0.2446], ["Ge", 0.75, 0.25, 0.2446], ["Ge", 0.5, 0.5, 0.2446], ["Ge", 0.75, 0.75, 0.2446], ["Ge", 0.125, 0.375, 0.2039], ["Ge", 0.375, 0.125, 0.2039], ["Ge", 0.125, 0.875, 0.2039], ["Ge", 0.375, 0.625, 0.2039], ["Ge", 0.625, 0.375, 0.2039], ["Ge", 0.875, 0.125, 0.2039], ["Ge", 0.625, 0.875, 0.2039], ["Ge", 0.875, 0.625, 0.2039], ["Ge", 0.0, 0.25, 0.1631], ["Ge", 0.25, 0.0, 0.1631], ["Ge", 0.0, 0.75, 0.1631], ["Ge", 0.25, 0.5, 0.1631], ["Ge", 0.5, 0.25, 0.1631], ["Ge", 0.75, 0.0, 0.1631], ["Ge", 0.5, 0.75, 0.1631], ["Ge", 0.75, 0.5, 0.1631], ["Ge", 0.125, 0.125, 0.1223], ["Ge", 0.375, 0.375, 0.1223], ["Ge", 0.125, 0.625, 0.1223], ["Ge", 0.375, 0.875, 0.1223], ["Ge", 0.625, 0.125, 0.1223], ["Ge", 0.875, 0.375, 0.1223], ["Ge", 0.625, 0.625, 0.1223], ["Ge", 0.875, 0.875, 0.1223], ["Ge", 0.0029, 0.0006, 0.081], ["Ge", 0.2427, 0.2544, 0.0825], ["Ge", 0.9966, 0.5066, 0.0806], ["Ge", 0.2478, 0.7484, 0.0807], ["Ge", 0.5, 0.0004, 0.0839], ["Ge", 0.7504, 0.2515, 0.0801], ["Ge", 0.5007, 0.5007, 0.0801], ["Ge", 0.7548, 0.7432, 0.0808], ["Ge", 0.1314, 0.3919, 0.042], ["Ge", 0.3751, 0.1281, 0.0456], ["Ge", 0.1246, 0.8719, 0.0385], ["Ge", 0.3688, 0.6222, 0.0394], ["Ge", 0.6286, 0.3815, 0.0371], ["Ge", 0.8791, 0.1251, 0.0406], ["Ge", 0.6235, 0.8722, 0.0456], ["Ge", 0.8757, 0.6251, 0.0334], ["Ge", 0.9979, 0.2708, 0.0034], ["Ge", 0.2746, 0.9865, 0.0052], ["Ge", 0.9848, 0.7859, 0.9902], ["Ge", 0.2723, 0.4877, 0.9929], ["Ge", 0.4702, 0.2711, 0.0052], ["Ge", 0.7654, 0.9743, 0.0058], ["Ge", 0.4862, 0.7636, 0.0041], ["Ge", 0.7748, 0.4723, 0.9887], ["O", 0.4344, 0.7137, 0.5819], ["Ta", 0.6654, 0.4349, 0.6214], ["Si", 0.6336, 0.0613, 0.7432], ["O", 0.9129, 0.614, 0.8078], ["Si", 0.2277, 0.593, 0.4707], ["O", 0.7264, 0.7056, 0.6794], ["O", 0.7838, 0.2927, 0.8613], ["O", 0.1828, 0.2608, 0.7491], ["O", 0.729, 0.2849, 0.7852], ["O", 0.8879, 0.7072, 0.5578], ["O", 0.5142, 0.7145, 0.9559], ["O", 0.1919, 0.198, 0.4428], ["O", 0.9089, 0.6877, 0.888], ["O", 0.4201, 0.1771, 0.8874], ["Ta", 0.4064, 0.6416, 0.9113], ["O", 0.4695, 0.8074, 0.8955], ["O", 0.5009, 0.998, 0.9264], ["O", 0.7078, 0.8343, 0.5853], ["Ta", 0.8355, 0.5448, 0.5446], ["O", 0.247, 0.9736, 0.4571], ["O", 0.8588, 0.878, 0.4232], ["O", 0.0769, 0.2406, 0.9597], ["Ta", 0.4226, 0.5689, 0.6103], ["O", 0.1601, 0.4735, 0.884], ["O", 0.1891, 0.5326, 0.5115], ["O", 0.9953, 0.5078, 0.5637], ["O", 0.7074, 0.0755, 0.9712], ["O", 0.339, 0.4306, 0.7151], ["Si", 0.1832, 0.5884, 0.8585], ["O", 0.0862, 0.1037, 0.6283], ["Si", 0.9943, 0.0448, 0.598], ["O", 0.0601, 0.3943, 0.6855], ["O", 0.603, 0.4273, 0.8274], ["O", 0.8969, 0.9134, 0.9858], ["O", 0.6065, 0.9304, 0.7228], ["O", 0.7458, 0.5099, 0.7733], ["O", 0.7575, 0.504, 0.8845], ["Ta", 0.0936, 0.2658, 0.6485], ["Ta", 0.6229, 0.8452, 0.9238], ["Ta", 0.6774, 0.7808, 0.7246], ["O", 0.2839, 0.9828, 0.8794], ["Si", 0.9631, 0.4559, 0.7121], ["O", 0.6828, 0.6388, 0.8325], ["Ta", 0.5971, 0.7302, 0.5646], ["O", 0.2393, 0.2475, 0.6772], ["O", 0.5334, 0.8004, 0.5176], ["Ta", 0.7953, 0.2347, 0.6847], ["O", 0.7517, 0.4319, 0.5726], ["O", 0.9366, 0.2558, 0.5015], ["O", 0.9102, 0.7391, 0.638], ["O", 0.5024, 0.4192, 0.6059], ["O", 0.6453, 0.1707, 0.9075], ["Si", 0.9983, 0.9979, 0.8373], ["Ta", 0.1482, 0.4539, 0.5584], ["Ta", 0.5285, 0.8147, 0.4639], ["O", 0.0367, 0.7878, 0.9407], ["O", 0.5323, 0.5524, 0.8877], ["O", 0.2051, 0.7348, 0.4742], ["O", 0.7363, 0.9597, 0.9045], ["O", 0.5464, 0.9701, 0.4538], ["O", 0.2791, 0.7597, 0.9275], ["Ta", 0.8997, 0.9918, 0.7457], ["Ta", 0.1317, 0.113, 0.7685], ["O", 0.956, 0.394, 0.908], ["O", 0.3532, 0.5395, 0.9479], ["O", 0.6251, 0.1477, 0.4188], ["Ta", 0.1111, 0.3613, 0.9224], ["Si", 0.3938, 0.131, 0.771], ["O", 0.5255, 0.0796, 0.7733], ["O", 0.2475, 0.0152, 0.9552], ["O", 0.4832, 0.2069, 0.9597], ["O", 0.3217, 0.6164, 0.8635], ["Ta", 0.2811, 0.1382, 0.8612], ["O", 0.1355, 0.3063, 0.5354], ["O", 0.6555, 0.1642, 0.712], ["O", 0.6035, 0.6069, 0.6053], ["O", 0.6868, 0.6265, 0.5346], ["O", 0.1461, 0.4695, 0.9606], ["O", 0.961, 0.3823, 0.8178], ["O", 0.1841, 0.2381, 0.8878], ["O", 0.1481, 0.5529, 0.4341], ["Ta", 0.8639, 0.2471, 0.8163], ["Ta", 0.8822, 0.8318, 0.5945], ["O", 0.9799, 0.3849, 0.4401], ["O", 0.8595, 0.169, 0.9241], ["O", 0.133, 0.5512, 0.8158], ["O", 0.8014, 0.5287, 0.6371], ["Si", 0.803, 0.6221, 0.9092], ["O", 0.3941, 0.7977, 0.4339], ["O", 0.8651, 0.9984, 0.6132], ["O", 0.0709, 0.0157, 0.732], ["O", 0.7525, 0.0411, 0.7688], ["O", 0.6993, 0.2848, 0.6411], ["O", 0.1208, 0.7098, 0.8712], ["O", 0.1279, 0.3566, 0.6074], ["O", 0.7659, 0.3048, 0.4523], ["O", 0.5455, 0.6678, 0.7271], ["Si", 0.0426, 0.1995, 0.5266], ["O", 0.9633, 0.9386, 0.7962], ["O", 0.8467, 0.3664, 0.7131], ["O", 0.9084, 0.1066, 0.8453], ["O", 0.6003, 0.4687, 0.6759], ["O", 0.8732, 0.1005, 0.7046], ["Ta", 0.4883, 0.5172, 0.7094], ["O", 0.8253, 0.5825, 0.9523], ["Si", 0.0189, 0.7764, 0.8948], ["O", 0.3614, 0.3615, 0.422], ["O", 0.9675, 0.1714, 0.7763], ["O", 0.9231, 0.5859, 0.6969], ["Si", 0.884, 0.3523, 0.472], ["O", 0.4056, 0.591, 0.6623], ["O", 0.0065, 0.9052, 0.8725], ["O", 0.7411, 0.7408, 0.772], ["Si", 0.775, 0.6276, 0.7976], ["O", 0.3429, 0.3497, 0.9922], ["Si", 0.5117, 0.1422, 0.9214], ["O", 0.6576, 0.7392, 0.4421], ["O", 0.6972, 0.7148, 0.9036], ["Ta", 0.3417, 0.9075, 0.9254], ["O", 0.8386, 0.8629, 0.7212], ["O", 0.8562, 0.4748, 0.4968], ["Si", 0.7466, 0.0833, 0.9269], ["Si", 0.2885, 0.297, 0.7179], ["O", 0.5491, 0.423, 0.7521], ["O", 0.3479, 0.1848, 0.8127], ["Ta", 0.8066, 0.3264, 0.9149], ["O", 0.0166, 0.4812, 0.754], ["O", 0.6819, 0.8477, 0.9714], ["Si", 0.6362, 0.5288, 0.8583], ["O", 0.366, 0.5638, 0.4606], ["O", 0.3884, 0.8822, 0.9862], ["O", 0.129, 0.0689, 0.8263], ["O", 0.2795, 0.5202, 0.5867], ["Si", 0.0076, 0.5081, 0.7993], ["O", 0.0211, 0.0354, 0.4457], ["O", 0.924, 0.249, 0.6505], ["Si", 0.8421, 0.6378, 0.663], ["O", 0.3983, 0.2225, 0.7356], ["O", 0.1218, 0.1001, 0.5066], ["O", 0.2861, 0.0405, 0.7631], ["O", 0.6931, 0.3891, 0.9477], ["O", 0.0271, 0.9106, 0.5809], ["Si", 0.1482, 0.0758, 0.4617], ["O", 0.9823, 0.1419, 0.5639], ["O", 0.8833, 0.3573, 0.9797], ["Si", 0.6515, 0.4068, 0.7837]]}, "definitions": "The barrier for holes is the channel's valence edge less the insulator's, and that for electrons is the insulator's conduction edge less the channel's. By our own rule, the glass's valence edge passes over one filled level for every 20 anions, which in oxides usually puts it 0.2 to 0.7 eV under the highest, and with nitrogen can put it further. Its conduction edge passes over up to as many empty levels that are spread over fewer than ten atoms.", "run_times": ["r²SCAN and HSE06 on the channel's crystal in our DFT code (8 atoms): 44 s on 16 vCPUs (Intel Xeon).", "melt, quench and vibrations of the glass with PET-MAD, 6 runs (104 atoms): 1,718 to 2,191 s each on 4 vCPUs (AMD EPYC).", "r²SCAN relaxation of the glass in our DFT code, 6 runs (104 atoms): 182 to 539 s each on 16 vCPUs (AMD EPYC, Intel Xeon).", "levels of the glass in our DFT code, once with HSE06 and twice with dielectric-dependent PBE0, 6 runs (104 atoms): 229 to 577 s each on 16 vCPUs (AMD EPYC, Intel Xeon).", "melt and quench of the insulator on the channel with PET-MAD, 10 runs (234 atoms): 741 to 1,506 s each on 16 vCPUs (AMD EPYC, Intel Xeon).", "r²SCAN relaxation of the stack in our DFT code, 10 runs (234 atoms): 200 to 891 s each on 16 vCPUs (AMD EPYC, Intel Xeon)."]}